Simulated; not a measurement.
{"formula": "ScTiSnC", "space_group": "P-3m1", "property": "Bader charges", "method": {"name": "r²SCAN, with Bader's analysis of the density", "program": "our DFT code", "known_error": "In our tests on over 100 crystals, our DFT code's and VASP's mean charges of an element differed by 0.01 e in the median, and by about 0.3 e at most, in perchlorates, where our DFT code's match a calculation with all the electrons."}, "notes": ["Sites are numbered by element in the order of the structure's list, and are given only where an element's atoms differ by 0.05 e or more.", "A Bader charge is not an oxidation state: in a salt it's usually smaller, and in an alloy it also counts how the atoms share the space.", "Our own script averages the atoms' charges, and gives any maximum of the density on a bond between two like atoms of a non-metal or metalloid to those atoms.", "Electrons between the atoms, as in an electride, count as an atom's unless the density has a maximum there.", "The values leave out spin–orbit coupling."], "values": {"mean_charges_e": {"Sc": 1.61, "Ti": 1.51, "Sn": -0.94, "C": -2.17}, "charges_of_unlike_sites_e": {"C1": -2.22, "C2": -2.13}, "mean_basin_volumes_Å3": {"Sc": 10.7, "Ti": 10.2, "Sn": 29.2, "C": 15.8}}, "structure": {"cell": {"a": 3.267, "c": 14.265}, "sites": [["Sc", "2d", "1/3", "2/3", 0.0857], ["Ti", "2d", "1/3", "2/3", 0.424], ["Sn", "2d", "1/3", "2/3", 0.7372], ["C", "1a", 0, 0, 0], ["C", "1b", 0, 0, 0.5]], "relaxed_in": "r²SCAN", "starting_structure": "a calculated one from the Open Quantum Materials Database"}, "ground_state": {"method": "r²SCAN", "program": "our DFT code", "energy_above_hull_meV_per_atom": 72, "magnetic_order": "none"}, "run_times": {"this_property": ["Our DFT code, r²SCAN single point with Bader charges (8 atoms, 900 k-points): 29 s on 4 vCPUs (Intel Xeon)."]}}